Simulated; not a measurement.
{"formula": "La2CuO4", "space_group": "I4/mmm", "property": "barrier to an ion's migration", "of": {"ion": "O", "charge": -2, "mechanism": "vacancy", "path": "the easiest"}, "method": {"name": "r²SCAN in a supercell, on paths from nudged elastic bands in the learned potential PET-OMat", "program": "The DFT code, with UPET 0.3.1 and ASE 3.30 for the paths", "known_error": "For doubly charged ions in magnets we have compared only two barriers with measurements, and r²SCAN+U was within the measured range for Co in CoO, and 0.4 eV above it for Ni in NiO, where half of that came from a saddle that ended in a higher electronic state."}, "notes": ["The barrier is the least energy, above the lowest form of one isolated vacancy, at which the hops that were found join into an endless path. The energy to make the vacancy, its binding to other defects, and zero-point motion are left out.", "The potential's own values come from structures that the learned potential PET-OMat relaxed and DFT didn't. The potential was trained on PBE, and has no notion of charge.", "PET-OMat takes no spins as input, and learned mostly from parallel ones.", "An element's sites are numbered in the order in which the structure lists them.", "Fixed settings of the search for hops, unless a run says otherwise: BFGS relaxes the defect's forms to 0.015 eV/Å or for 150 steps, whichever comes first. A band starts with 5 to 9 images between its ends, and has springs of 1 eV/Å² and the improved tangent. FIRE moves it to 0.3 eV/Å or for 25 steps, and then, with its top image climbing and looser limits for the others, to 0.04 eV/Å or for 80 steps. A band that passes a resting place is split there. A top image that hasn't settled is then moved on its own, by BFGS. A hop is given up if its ends relax to other places, if over 0.12 eV/Å is left on its top image, or if an atom jumps over 2.2 Å between images. In a larger cell BFGS relaxes each form and saddle to 0.01 eV/Å or for 110 steps, with a saddle kept from moving along its band. Any band still running 120 minutes into the search is stopped, and so is any relaxation at 180 minutes.", "Fixed settings of DFT's correction of a hop: it takes up to 10 quasi-Newton steps, which start from the potential's force constants and move no atom over 0.2 Å. They end once the next is predicted to change the energy by under 0.02 eV, or 0.06 after the last that is allowed, and that change is added. A saddle whose first forces reach 0.15 eV/Å (rms) is also tested by a step off it, if any step is left.", "The remaining notes are on the crystal's structure and ground state.", "r²SCAN can choose the wrong magnetic order, or give one to a crystal that really has none."], "caution": "Some of these results are doubtful; see the notes after them.", "structure": {"cell": {"a": 3.993, "c": 12.612}, "sites": [["La", "4e", 0, 0, 0.3517], ["Cu", "2a", 0, 0, 0], ["O", "4c", 0, 0.5, 0], ["O", "4d", 0, 0.5, 0.25]], "relaxed_in": "r²SCAN", "starting_structure": "a calculated one from the Materials Project"}, "values": {"barrier_eV": 0.79, "path_crosses_the_crystal": "in the ab plane", "hops_calculated_in_DFT": [{"between": "O2 and O2", "length_Å": 2.82, "direction": "along ⟨110⟩", "saddle_above_the_lowest_form_eV": 0.79}], "neighbours_of_the_moving_ion": {"at_the_limiting_saddle": "2 La at 2.18 Å and 8 O at 3.11 to 3.43 Å", "nearest_other_atom_there": "Cu at 3.37 Å", "nearest_La_there_had_they_not_moved": "1.91 Å", "nearest_La_when_it_is_on_its_lattice_site": "4 at 2.37 Å"}, "by_the_learned_potential_alone": {"barrier_without_size_correction_eV": 0.79, "energies_along_the_limiting_hop_without_size_correction_eV": [0.0, 0.22, 0.62, 0.79, 0.62, 0.22, 0.0], "limiting_hop_bows_by_Å": 0.0}}, "ground_state": {"method": "r²SCAN", "program": "dft", "energy_above_hull_meV_per_atom": 0, "magnetic_order": "antiferromagnetic"}, "notes_on_the_results": {"notes": ["The supercell has 112 atoms and repeats every 11.3 Å, with the crystal's lattice held. The vacancy is made by removing O²⁻, against a uniform background charge, so no polaron goes with it. The crystal's gap is too narrow to tell whether the vacancy keeps that charge, or passes some of it to the bands.", "As the potential relaxes it in this supercell, without DFT, the vacancy is lowest at O2. It is 0.60 eV higher at O1.", "The barrier isn't corrected for the strain between the defect and its periodic copies, which is often worth 0.1 eV. The potential's correction, from a cell of 224 atoms (16.0 Å), wasn't applied, since its energies, on structures that it relaxed and DFT didn't, shift there against each other by up to 0.23 eV, which is more than strain would explain, so the cell's size may matter more than usual.", "The supercell's net moment is 0.0 μB with the vacancy at rest, and 0.0 at the saddle. Each was started from one pattern of spins, and other states of the spins or orbitals, which weren't searched, could shift the barrier.", "On the potential's vacancy and saddle, r²SCAN found forces of 0.13 eV/Å (rms). Relaxing them in r²SCAN moved atoms by up to 0.02 Å. That took 1 step for the vacancy and 1 step for the saddle.", "No barrier is given for all three directions, since with the charge of O as a simple ion, the saddle's supercell has no gap left, so either that isn't its charge or the supercell is too small.", "In the supercell the potential has 0.79 eV for the saddle that limits its own easiest path, and on the same structures, with no atom moved, a second potential, MACE-MPA-0, has 0.71 eV.", "The search follows a limited number of forms and hops, and can miss a lower path. Of 7 candidate hops, 5 were followed to a saddle.", "The remaining notes are on the crystal's structure and ground state.", "Without a U, the gap in r²SCAN of a compound with moments on an open d shell can be several times too narrow."]}, "run_times": {"this_property": ["The learned potential PET-OMat, relaxations and nudged elastic bands for a vacancy's hops (111 atoms, at least 5 paths, minima and saddles relaxed again with 223 atoms): 3.2 min on 16 vCPUs (Intel Xeon).", "The learned potential PET-OMat, finite-difference Hessian to precondition DFT's steps, 2 runs (111 atoms): 1.7 to 1.8 min each on 4 vCPUs (AMD EPYC).", "r²SCAN single point, 4 runs (111 atoms, 4 k-points, spin-polarised, charged cell): 56 to 65 s each on 16 vCPUs (AMD EPYC), summing to 4.2 min.", "Together these used 2.2 vCPU-hours."]}}